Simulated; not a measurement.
{"formula": "MoSeS", "space_group": "P-6m2", "property": "second-order optical susceptibility", "method": {"name": "r²SCAN perturbation theory to third order, for the electrons at low frequency with the ions held, on the structure from r²SCAN+rVV10", "program": "The DFT code, with our own scripts for the figures over directions", "known_error": "In our tests on CdTe, ZnGeP₂, GaAs and ZnO, whose gaps in r²SCAN are under 1.5 eV, the largest entries were 1.2, 1.2, 1.35 and 3.2 times those measured with infrared light (ZnO's by Zu et al., arXiv:2304.14532), and a smaller entry was far rougher."}, "notes": ["The response has local fields but no excitons, and keeps r²SCAN's own gap, which is about 0.9 eV on its k-mesh, though a mesh can miss the band edges.", "d is half of χ⁽²⁾, in Voigt's notation with x along a and z along c. Symmetry, and Kleinman's at low frequency, gives the entries that aren't listed, and all change sign in the inverted crystal.", "A powder's d is Kurtz and Perry's root mean square over orientations, which ignores phase matching. The largest d is a size, without its sign.", "A direction in square brackets is a lattice vector's."], "caution": "The crystal's structure or ground state is in some doubt; see the notes after the results.", "structure": {"cell": {"a": 3.237, "c": 12.767}, "sites": [["Mo", "1a", 0, 0, 0], ["Mo", "1d", "1/3", "2/3", 0.5], ["Se", "2g", 0, 0, 0.3683], ["S", "2h", "1/3", "2/3", 0.1203]], "relaxed_in": "r²SCAN+rVV10", "starting_structure": "a calculated one from the Materials Project"}, "values": {"powder_d_pm_per_V": 7.6, "largest_d_with_pump_and_harmonic_polarised_alike_pm_per_V": 11.0, "light_polarised_for_that_d": "along [1 −1 0]", "d_pm_per_V": {"d22": -11.0}, "refractive_indices_for_light_polarised": {"across c": 3.94, "along c": 2.524}, "miller_ratio_pm_per_V": 0.005}, "ground_state": {"method": "r²SCAN+rVV10", "program": "dft", "energy_above_hull_meV_per_atom": 13, "magnetic_order": "none"}, "notes_on_the_results": {"notes": ["Miller's ratio is the powder's d over the cube of the mean linear susceptibility. The run bounds its own numerical error at 0.01 pm/V in an entry of d.", "The remaining notes are on the crystal's structure and ground state.", "The crystal's relaxation moved far from the starting structure.", "The crystal's relaxation began in space group Amm2 with 6 atoms in the primitive cell, and ended within 0.03 Å of the higher symmetry of space group P-6m2.", "At its size, the gap in r²SCAN+rVV10 is typically 20 to 40% too narrow, by our tests, and can be under half the real one."]}, "run_times": {"this_property": ["r²SCAN DFPT Raman tensors and χ⁽²⁾ with their ground state (6 atoms, 98 k-points, 676-point k-mesh for the density and further k-points of its own for the field's response): 3.8 min on 16 vCPUs (AMD EPYC)."]}}